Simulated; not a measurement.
{"material": "Pt(001) on Zr-ended SrZrO₃(101) (orthorhombic perovskite structure)", "family": "metal films on oxides and halides", "design": {"metal": "Pt(001)", "substrate": "SrZrO3(101):Zr"}, "interface": "Pt(001) on Zr-ended SrZrO₃(101) (orthorhombic perovskite structure)", "metal_structure": "fcc", "model": "A clean film on a clean face, at 0 K. It is strained to a common cell with at least six of its atoms to a layer, and never to a smaller one or a multiple of that, even where the two lattices match, so it usually meets the face at many different sites. The work of adhesion is the work to part them, or twice the metal's surface energy if that is less. The contact angle follows from it by the Young–Dupré equation.", "method": "r²SCAN+rVV10 with PAW at 450 eV, in the DFT code. The learned potential PET-MAD searched for the face's reconstruction and the film's placing, and DFT relaxed the lowest that it found, with the ceramic's lower half held and the film's outer layers rigid. There is no dipole correction. Each material's crystal and surface energy, and an insulator's band edges, were calculated once beforehand, and aren't among this design's timed runs.", "check_against_measurements": {"summary": "The work of adhesion was compared with published wetting, mostly read at second hand (Harding 1970, Ogino 1973, Li 1992, Gladkikh 2015, and others). Nearly all is of liquid drops, whose works were divided by 0.78, the median ratio of the liquids' measured tensions to the calculated surface energies. On 46 pairs, changes were 0.73 J/m² off, against 0.84 for predicting none, but changes of substrate alone were no better than predicting none, and Fe, Co and Ni on silica came out about 1 J/m² too low. So the least change is supported only for a change of metal. A single contact angle, fitted to all pairs, does better, at 0.60. Pairs that reacted in the laboratory were left out, though some are allowed here, such as Ti on MgO. The angle was not scored, and the height and the barrier are unchecked. Three pairs that were found later, on Y₂O₃ and BaTiO₃, were missed by 0.4 to 0.6 J/m², and leave those figures nearly as they are. Only 16 of the listed crystals were compared, so the rest are unchecked, as are films of Sb, Bi and compounds.", "properties": {"work of adhesion": {"bar": "missed, with an error in a change of 0.73 J/m² where at most 0.45 was allowed, and 73% of signs right where 80% were needed", "least_change_taken_as_resolved": "0.8 J/m²"}}, "failed": {"a work of adhesion's change between two substrates": "an error in a change of 0.68 J/m², against a bar of 0.45 and 0.60 for predicting no change"}}, "warnings": ["This face's ending names its highest atoms, or an ionic crystal's highest cation, which needn't make up its whole outer plane."], "caution": "Some of these results are doubtful; see the notes after them.", "work_of_adhesion_J_per_m2": 1.73, "work_to_part_J_per_m2": 1.73, "work_to_part_before_sides_relax_J_per_m2": 2.59, "work_to_part_by_PET_MAD_J_per_m2": 1.16, "given_back_as_sides_relax_J_per_m2": {"film": 0.38, "ceramic": 0.48}, "contact_angle_degrees": 108, "metal_surface_energy_J_per_m2": 2.5, "ceramic_surface_energy_mean_of_both_faces_J_per_m2": 1.44, "first_layer_above_highest_ceramic_atom_angstrom": 2.17, "first_layer_to_nearest_ceramic_atom": {"Pt–Sr": {"least_angstrom": 4.28, "mean_angstrom": 4.75, "film_atoms": 9, "film_atoms_near_the_least": 5, "near_means_within_angstrom": 0.35}, "Pt–O": {"least_angstrom": 2.08, "mean_angstrom": 2.73, "film_atoms": 9, "film_atoms_near_the_least": 4, "near_means_within_angstrom": 0.35}, "Pt–Zr": {"least_angstrom": 2.81, "mean_angstrom": 3.02, "film_atoms": 9, "film_atoms_near_the_least": 7, "near_means_within_angstrom": 0.35}}, "in_the_top_angstrom_of_a_cell_of_the_bare_face": "8 O and 4 Zr", "area_angstrom2": 67.2, "film_principal_strains": [-0.015, -0.0168], "angle_as_laid_between_film_shortest_in_plane_bond_and_face_shortest_repeat_degrees": 0.0, "k_mesh": [3, 3, 1], "electron_barrier_with_HSE06_edges_eV": 2.7, "ceramic_HSE06_gap_on_its_mesh_eV": 5.34, "barrier_range_over_the_middle_atoms_eV": 0.57, "barrier_definition": "The bulk's HSE06 conduction edge, lined up on the electrostatic potential at the slab's middle atoms, less the slab's r²SCAN+rVV10 Fermi level. The range is the span of those atoms' line-ups. That span is between single sites of a thin, relaxed slab, and isn't the mean's error. In 173 test designs the innermost atoms alone moved the mean by at most about 0.25 eV.", "bulk_HSE06_and_r2SCAN_edges_seconds_on_16_CPUs": 61, "crystals": ["SrZrO₃ is indexed in Pnma, with a = 5.824 Å, b = 8.187 Å, c = 5.776 Å, as DFT relaxed it. It started from the Crystallography Open Database's entry 1528398, which PET-MAD relaxed first."], "structure_relaxed_by_PET_MAD": {"cell_angstrom": [[0.0, 8.187, 0.0], [-8.203, 0.0, 0.0], [0.0, 0.0, 25.714]], "elements": ["Sr", "Sr", "O", "O", "O", "O", "Sr", "Sr", "O", "O", "O", "O", "Zr", "Zr", "Zr", "Zr", "O", "O", "O", "O", "Sr", "Sr", "O", "O", "O", "O", "Sr", "Sr", "O", "O", "O", "O", "Zr", "Zr", "Zr", "Zr", "O", "O", "O", "O", "Pt", "Pt", "Pt", "Pt", "Pt", "Pt", "Pt", "Pt", "Pt", "Pt", "Pt", "Pt", "Pt", "Pt", "Pt", "Pt", "Pt", "Pt", "Pt", "Pt", "Pt", "Pt", "Pt", "Pt", "Pt", "Pt", "Pt", "Pt", "Pt", "Pt", "Pt", "Pt", "Pt", "Pt", "Pt", "Pt"], "positions_angstrom": [[-2.002, 6.142, 5.512], [-6.499, 6.141, 5.531], [-3.818, 3.743, 5.502], [-3.817, 0.35, 5.502], [-0.202, 4.5, 5.5], [-0.201, 7.784, 5.501], [-5.771, 2.047, 5.718], [-1.976, 2.047, 5.717], [-7.9, 2.047, 7.051], [-6.089, 4.44, 7.231], [-6.089, 7.843, 7.231], [-3.619, 6.141, 7.321], [-8.147, 0.014, 7.489], [-8.147, 4.08, 7.488], [-4.026, 8.182, 7.489], [-4.026, 4.1, 7.489], [-4.418, 2.047, 7.766], [-1.981, 3.769, 7.832], [-1.981, 0.325, 7.832], [-0.16, 6.141, 7.92], [-6.15, 6.138, 9.524], [-2.069, 6.143, 9.513], [-7.847, 3.744, 9.603], [-7.848, 0.357, 9.605], [-4.341, 4.388, 9.607], [-4.337, 7.887, 9.608], [-1.85, 2.049, 9.718], [-5.99, 2.048, 9.778], [-3.841, 2.046, 11.168], [-2.007, 4.289, 11.154], [-2.006, 7.993, 11.159], [-7.988, 6.144, 11.167], [-3.995, 8.209, 11.61], [-8.199, -0.049, 11.611], [-8.199, 4.15, 11.608], [-3.995, 4.07, 11.611], [-0.372, 2.05, 11.88], [-6.111, 3.669, 11.794], [-6.108, 0.428, 11.799], [-4.599, 6.139, 11.812], [-8.282, 7.531, 14.325], [-5.159, 6.136, 13.823], [-11.05, 7.554, 14.285], [-8.282, 4.772, 14.318], [-5.9, 3.441, 13.838], [-11.043, 4.757, 14.279], [-8.908, 10.248, 13.929], [-5.884, 8.833, 13.843], [-11.611, 10.254, 14.026], [-9.731, 8.919, 16.206], [-6.983, 8.913, 16.244], [-4.323, 8.877, 16.172], [-9.628, 6.148, 16.265], [-6.81, 6.145, 16.112], [-4.18, 6.151, 16.278], [-9.736, 3.376, 16.201], [-6.99, 3.382, 16.243], [-4.328, 3.427, 16.17], [-8.305, 7.508, 18.251], [-5.571, 7.508, 18.251], [-11.039, 7.508, 18.251], [-8.305, 4.779, 18.251], [-5.571, 4.779, 18.251], [-11.039, 4.779, 18.251], [-8.305, 10.237, 18.251], [-5.571, 10.237, 18.251], [-11.039, 10.237, 18.251], [-9.672, 8.873, 20.214], [-6.938, 8.873, 20.214], [-4.204, 8.873, 20.214], [-9.672, 6.144, 20.214], [-6.938, 6.144, 20.214], [-4.204, 6.144, 20.214], [-9.672, 3.414, 20.214], [-6.938, 3.414, 20.214], [-4.204, 3.414, 20.214]]}, "structure_relaxed_by_DFT": {"cell_angstrom": [[0.0, 8.187, 0.0], [-8.203, 0.0, 0.0], [0.0, 0.0, 25.714]], "elements": ["Sr", "Sr", "O", "O", "O", "O", "Sr", "Sr", "O", "O", "O", "O", "Zr", "Zr", "Zr", "Zr", "O", "O", "O", "O", "Sr", "Sr", "O", "O", "O", "O", "Sr", "Sr", "O", "O", "O", "O", "Zr", "Zr", "Zr", "Zr", "O", "O", "O", "O", "Pt", "Pt", "Pt", "Pt", "Pt", "Pt", "Pt", "Pt", "Pt", "Pt", "Pt", "Pt", "Pt", "Pt", "Pt", "Pt", "Pt", "Pt", "Pt", "Pt", "Pt", "Pt", "Pt", "Pt", "Pt", "Pt", "Pt", "Pt", "Pt", "Pt", "Pt", "Pt", "Pt", "Pt", "Pt", "Pt"], "positions_angstrom": [[-2.002, 6.142, 5.512], [-6.499, 6.141, 5.531], [-3.818, 3.743, 5.502], [-3.817, 0.35, 5.502], [-0.202, 4.5, 5.5], [-0.201, 7.784, 5.501], [-5.771, 2.047, 5.718], [-1.976, 2.047, 5.717], [-7.9, 2.047, 7.051], [-6.089, 4.44, 7.231], [-6.089, 7.843, 7.231], [-3.619, 6.141, 7.321], [-8.147, 0.014, 7.489], [-8.147, 4.08, 7.488], [-4.026, 8.182, 7.489], [-4.026, 4.1, 7.489], [-4.418, 2.047, 7.766], [-1.981, 3.769, 7.832], [-1.981, 0.325, 7.832], [-0.16, 6.141, 7.92], [-6.144, 6.14, 9.478], [-2.077, 6.14, 9.48], [-7.849, 3.714, 9.601], [-7.848, 0.38, 9.601], [-4.341, 4.385, 9.608], [-4.342, 7.896, 9.608], [-1.857, 2.047, 9.71], [-5.973, 2.047, 9.773], [-3.815, 2.047, 11.242], [-2.009, 4.308, 11.149], [-2.009, 7.975, 11.147], [-7.968, 6.141, 11.134], [-3.995, 8.182, 11.597], [-8.192, -0.059, 11.567], [-8.192, 4.153, 11.568], [-3.996, 4.099, 11.597], [-0.374, 2.047, 11.875], [-6.108, 3.676, 11.764], [-6.108, 0.42, 11.766], [-4.611, 6.141, 11.781], [-8.306, 7.537, 14.314], [-5.186, 6.141, 13.807], [-11.059, 7.533, 14.263], [-8.31, 4.744, 14.317], [-5.919, 3.455, 13.819], [-11.061, 4.75, 14.265], [-8.954, 10.232, 13.922], [-5.915, 8.828, 13.821], [-11.691, 10.238, 13.906], [-9.727, 8.918, 16.182], [-6.966, 8.907, 16.207], [-4.29, 8.885, 16.133], [-9.649, 6.144, 16.227], [-6.834, 6.144, 16.083], [-4.194, 6.142, 16.248], [-9.722, 3.368, 16.185], [-6.961, 3.382, 16.208], [-4.285, 3.396, 16.135], [-8.309, 7.511, 18.182], [-5.575, 7.511, 18.182], [-11.043, 7.511, 18.182], [-8.309, 4.782, 18.182], [-5.575, 4.782, 18.182], [-11.043, 4.782, 18.182], [-8.309, 10.24, 18.182], [-5.575, 10.24, 18.182], [-11.043, 10.24, 18.182], [-9.676, 8.876, 20.145], [-6.942, 8.876, 20.145], [-4.208, 8.876, 20.145], [-9.676, 6.146, 20.145], [-6.942, 6.146, 20.145], [-4.208, 6.146, 20.145], [-9.676, 3.417, 20.145], [-6.942, 3.417, 20.145], [-4.208, 3.417, 20.145]]}, "notes_on_the_results": {"warnings": ["The first layer's atoms have moved sideways against one another by 0.7 Å in rms, so that layer has turned or rearranged under the rest of the film, and the results are for that structure. In PET-MAD this placing takes 1.16 J/m² to part, against a median of 1.10 for all 16.", "Relaxed from where they part, the two sides would give 1.85 J/m². The work to part is less, since a side lies lower when it's relaxed as it was first made."]}, "run_times": ["search of a film's placings with PET-MAD (76 atoms): 60 s on 16 vCPUs (AMD EPYC).", "r²SCAN+rVV10 relaxation of a slab, 5 runs (36 to 76 atoms): 29 to 425 s each on 16 vCPUs (AMD EPYC, Intel Xeon).", "r²SCAN+rVV10 levels of a slab (76 atoms): 40 s on 16 vCPUs (AMD EPYC)."]}